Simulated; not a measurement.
{"formula": "Ag2CuMnF8", "space_group": "C2", "property": "Bader charges", "method": {"name": "r²SCAN+U (U = 3 eV on Cu and 1.7 eV on Mn), with Bader's analysis of the density", "program": "our DFT code", "known_error": "In our tests on over 100 crystals, our DFT code's and VASP's mean charges of an element differed by 0.01 e in the median, and by about 0.3 e at most, in perchlorates, where our DFT code's match a calculation with all the electrons."}, "notes": ["Sites are numbered by element in the order of the structure's list, and are given only where an element's atoms differ by 0.05 e or more.", "A Bader charge is not an oxidation state: in a salt it's usually smaller, and in an alloy it also counts how the atoms share the space.", "Our own script averages the atoms' charges, and gives any maximum of the density on a bond between two like atoms of a non-metal or metalloid to those atoms.", "Electrons between the atoms, as in an electride, count as an atom's unless the density has a maximum there.", "The remaining notes are on the crystal's structure and ground state.", "r²SCAN+U can choose the wrong magnetic order, or give one to a crystal that really has none.", "With a U, an order of the d orbitals can distort a crystal far more than it really does."], "caution": "The crystal's structure or ground state is in some doubt; see the notes after the results.", "structure": {"cell": {"a": 9.794, "b": 6.701, "c": 6.808, "beta": 132.93}, "sites": [["Ag", "2a", 0, 0, 0], ["Ag", "2b", 0, 0.7337, 0.5], ["Cu", "2a", 0, 0.5023, 0], ["Mn", "2b", 0, 0.2454, 0.5], ["F", "4c", 0.0203, 0.7141, 0.8283], ["F", "4c", 0.0303, 0.2903, 0.8427], ["F", "4c", 0.1748, 0.0411, 0.649], ["F", "4c", 0.1797, 0.4447, 0.6544]], "relaxed_in": "r²SCAN+U (U = 3 eV on Cu and 1.7 eV on Mn)", "starting_structure": "a calculated one from the Alexandria database"}, "values": {"mean_charges_e": {"Ag": 1.08, "Cu": 1.45, "Mn": 2.04, "F": -0.71}, "charges_of_unlike_sites_e": {"Ag1": 0.99, "Ag2": 1.17, "F1": -0.67, "F2": -0.75, "F3": -0.71, "F4": -0.69}, "mean_basin_volumes_Å3": {"Ag": 17.6, "Cu": 9.5, "Mn": 7.8, "F": 13.9}}, "ground_state": {"method": "r²SCAN+U", "program": "our DFT code", "energy_above_hull_meV_per_atom": 59, "magnetic_order": "antiferromagnetic", "kind_of_order_is_decided_in_this_method": false}, "notes_on_the_results": {"notes": ["The remaining notes are on the crystal's structure and ground state.", "The crystal's relaxation began in space group I-4m2 with 12 atoms in the primitive cell, and didn't keep that symmetry.", "The magnetic order is undecided, since the lowest states are too close to rank with confidence.", "Against the structure on which the magnetic orders were first compared, the lowest one's relaxation strains the crystal by up to 28.2% and shifts atoms by up to 1.54 Å.", "Relaxed from the crystal's structure, a start with parallel spins ends as low or lower, so the magnetic order is in doubt.", "The magnetic order is in doubt, since the runs that ranked the orders may have filled the orbitals differently.", "The ground state's Fermi level lies about 0.3 eV below a gap of about 1.3 eV, with 2 holes between them for every 24 atoms.", "The crystal comes out as a metal with its U, which suits insulators: a U favours moments, and an order of charges or orbitals that would open a gap can be missed."]}, "run_times": {"this_property": ["Our DFT code, r²SCAN+U single point with Bader charges (24 atoms, 280 k-points, spin-polarised): 93 s on 16 vCPUs (AMD EPYC)."]}}